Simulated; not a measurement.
{"material": "CoAl(110) on MoSi₂(001) (molybdenum disilicide structure)", "family": "metal films on silicides and a germanide", "design": {"metal": "CoAl(110)", "substrate": "MoSi2(001)"}, "interface": "CoAl(110) on MoSi₂(001) (molybdenum disilicide structure)", "metal_structure": "caesium chloride", "model": "A clean film on a clean face, at 0 K. It is strained to a common cell with at least six of its atoms to a layer, and never to a smaller one or a multiple of that, even where the two lattices match, so it usually meets the face at many different sites. The work of adhesion is the work to part them, or twice the metal's surface energy if that is less. The contact angle follows from it by the Young–Dupré equation.", "method": "r²SCAN+rVV10 with PAW at 450 eV, in the DFT code. The learned potential PET-MAD searched for the face's reconstruction and the film's placing, and DFT relaxed the lowest that it found, with the ceramic's lower half held and the film's outer layers rigid. There is no dipole correction. Each material's crystal and surface energy, and an insulator's band edges, were calculated once beforehand, and aren't among this design's timed runs.", "check_against_measurements": {"summary": "No measurement of wetting was found for these crystals, so the values are unchecked. On insulating oxides and halides, the same method's changes were 0.73 J/m² off, against 0.84 for predicting none.", "properties": {}}, "warnings": ["The film is perfectly ordered, and none of its elements is let gather at a face. Its contact angle is only formal."], "work_of_adhesion_J_per_m2": 3.74, "work_to_part_J_per_m2": 3.74, "work_to_part_before_sides_relax_J_per_m2": 4.33, "work_to_part_by_PET_MAD_J_per_m2": 3.02, "given_back_as_sides_relax_J_per_m2": {"film": 0.54, "ceramic": 0.04}, "contact_angle_degrees": 66, "metal_surface_energy_J_per_m2": 2.67, "ceramic_surface_energy_mean_of_both_faces_J_per_m2": 2.74, "first_layer_above_highest_ceramic_atom_angstrom": 1.85, "first_layer_to_nearest_ceramic_atom": {"Al–Si": {"least_angstrom": 2.42, "mean_angstrom": 2.47, "film_atoms": 7, "film_atoms_near_the_least": 7, "near_means_within_angstrom": 0.35}, "Al–Mo": {"least_angstrom": 3.34, "mean_angstrom": 3.42, "film_atoms": 7, "film_atoms_near_the_least": 7, "near_means_within_angstrom": 0.35}, "Co–Si": {"least_angstrom": 2.2, "mean_angstrom": 2.23, "film_atoms": 7, "film_atoms_near_the_least": 7, "near_means_within_angstrom": 0.35}, "Co–Mo": {"least_angstrom": 3.2, "mean_angstrom": 3.25, "film_atoms": 7, "film_atoms_near_the_least": 7, "near_means_within_angstrom": 0.35}}, "in_the_top_angstrom_of_a_cell_of_the_bare_face": "1 Si", "area_angstrom2": 81.8, "film_principal_strains": [0.0655, -0.0239], "angle_as_laid_between_film_shortest_in_plane_bond_and_face_shortest_repeat_degrees": 21.8, "k_mesh": [4, 2, 1], "crystals": ["MoSi₂ is indexed in I4/mmm, with a = 3.197 Å, c = 7.811 Å, as DFT relaxed it. It started from the Crystallography Open Database's entry 1010282, which PET-MAD relaxed first.", "CoAl is indexed in Pm-3m, with a = 2.818 Å, as DFT relaxed it. It started from the Materials Project's entry mp-284, which PET-MAD relaxed first."], "structure_relaxed_by_PET_MAD": {"cell_angstrom": [[3.197, 6.393, 0.0], [-9.59, 6.393, 0.0], [0.0, 0.0, 29.112]], "elements": ["Si", "Si", "Si", "Si", "Si", "Si", "Si", "Si", "Mo", "Mo", "Mo", "Mo", "Mo", "Mo", "Mo", "Mo", "Si", "Si", "Si", "Si", "Si", "Si", "Si", "Si", "Si", "Si", "Si", "Si", "Si", "Si", "Si", "Si", "Mo", "Mo", "Mo", "Mo", "Mo", "Mo", "Mo", "Mo", "Si", "Si", "Si", "Si", "Si", "Si", "Si", "Si", "Si", "Si", "Si", "Si", "Si", "Si", "Si", "Si", "Mo", "Mo", "Mo", "Mo", "Mo", "Mo", "Mo", "Mo", "Si", "Si", "Si", "Si", "Si", "Si", "Si", "Si", "Al", "Al", "Al", "Al", "Al", "Al", "Al", "Co", "Co", "Co", "Co", "Co", "Co", "Co", "Al", "Al", "Al", "Al", "Al", "Al", "Al", "Co", "Co", "Co", "Co", "Co", "Co", "Co", "Al", "Al", "Al", "Al", "Al", "Al", "Al", "Co", "Co", "Co", "Co", "Co", "Co", "Co", "Al", "Al", "Al", "Al", "Al", "Al", "Al", "Co", "Co", "Co", "Co", "Co", "Co", "Co"], "positions_angstrom": [[-4.795, 7.992, 5.5], [-4.795, 11.189, 5.5], [-1.598, 4.795, 5.5], [-1.598, 7.992, 5.5], [-4.795, 4.795, 5.5], [-7.992, 7.992, 5.5], [1.598, 4.795, 5.5], [-1.598, 1.599, 5.5], [-6.393, 6.394, 6.724], [-6.393, 9.59, 6.724], [-3.197, 3.197, 6.724], [-3.197, 6.394, 6.724], [-3.197, 9.59, 6.724], [0.0, 0.0, 6.724], [0.0, 3.197, 6.724], [0.0, 6.394, 6.724], [-4.795, 7.992, 8.0], [-4.795, 11.189, 8.0], [-1.598, 4.795, 8.0], [-1.598, 7.992, 8.0], [-4.795, 4.795, 8.0], [-7.992, 7.992, 8.0], [1.599, 4.795, 8.0], [-1.598, 1.599, 8.0], [-6.393, 6.394, 9.302], [-6.393, 9.59, 9.302], [-3.196, 3.197, 9.302], [-3.196, 6.394, 9.302], [-3.196, 9.59, 9.302], [0.0, 0.0, 9.302], [0.0, 3.197, 9.302], [0.0, 6.394, 9.302], [-4.795, 7.992, 10.603], [-4.795, 11.189, 10.603], [-1.598, 4.795, 10.603], [-1.598, 7.992, 10.603], [-4.795, 4.795, 10.603], [-7.992, 7.992, 10.603], [1.598, 4.795, 10.603], [-1.598, 1.598, 10.603], [-6.394, 6.386, 11.886], [-6.395, 9.578, 11.885], [-3.196, 3.209, 11.896], [-3.197, 6.396, 11.908], [-3.196, 9.582, 11.896], [-9.591, 6.394, 11.868], [0.001, 3.21, 11.883], [0.001, 6.404, 11.885], [-4.796, 7.975, 13.208], [-4.797, 11.16, 13.155], [-1.597, 4.818, 13.204], [-1.599, 7.995, 13.21], [-4.793, 4.796, 13.211], [-7.99, 7.986, 13.156], [1.596, 4.802, 13.157], [-1.596, 1.626, 13.154], [-6.428, 6.371, 14.478], [-6.419, 9.554, 14.467], [-3.173, 3.217, 14.496], [-3.195, 6.398, 14.515], [-3.216, 9.578, 14.494], [-9.592, 6.388, 14.392], [0.023, 3.234, 14.457], [0.033, 6.421, 14.478], [-4.93, 7.937, 15.745], [-4.885, 11.206, 15.633], [-1.46, 4.849, 15.739], [-1.523, 8.045, 15.73], [-4.857, 4.75, 15.73], [-8.072, 7.985, 15.666], [1.658, 4.797, 15.677], [-1.5, 1.58, 15.631], [-5.272, 18.843, 17.722], [-8.9, 15.158, 17.719], [-9.391, 17.816, 17.703], [-10.223, 23.26, 17.722], [-9.751, 20.588, 17.697], [-13.86, 19.571, 17.722], [-4.763, 15.992, 17.732], [-6.51, 14.21, 17.411], [-6.993, 16.917, 17.65], [-7.592, 19.505, 17.456], [-11.559, 18.879, 17.453], [-11.165, 15.996, 17.403], [-12.113, 21.488, 17.668], [-12.646, 24.18, 17.408], [-6.366, 12.808, 19.569], [-6.818, 15.524, 19.622], [-7.282, 18.282, 19.634], [-11.388, 17.382, 19.603], [-7.737, 21.018, 19.598], [-11.84, 20.121, 19.636], [-12.305, 22.885, 19.625], [-5.458, 20.134, 19.661], [-9.116, 16.46, 19.652], [-9.561, 19.201, 19.632], [-13.66, 18.276, 19.661], [-10.008, 21.944, 19.65], [-14.125, 21.011, 19.656], [-4.998, 17.39, 19.652], [-5.22, 18.746, 21.619], [-8.873, 15.093, 21.619], [-9.33, 17.833, 21.619], [-10.243, 23.313, 21.619], [-9.787, 20.573, 21.619], [-13.897, 19.66, 21.619], [-4.763, 16.006, 21.619], [-6.59, 14.18, 21.619], [-7.047, 16.92, 21.619], [-7.503, 19.66, 21.619], [-11.613, 18.746, 21.619], [-11.157, 16.006, 21.619], [-12.07, 21.486, 21.619], [-12.527, 24.226, 21.619], [-6.362, 12.81, 23.612], [-6.818, 15.55, 23.612], [-7.275, 18.29, 23.612], [-11.385, 17.376, 23.612], [-7.732, 21.03, 23.612], [-11.842, 20.116, 23.612], [-12.298, 22.856, 23.612], [-5.448, 20.116, 23.612], [-9.102, 16.463, 23.612], [-9.558, 19.203, 23.612], [-13.668, 18.29, 23.612], [-10.015, 21.943, 23.612], [-14.125, 21.03, 23.612], [-4.992, 17.376, 23.612]]}, "structure_relaxed_by_DFT": {"cell_angstrom": [[3.197, 6.393, 0.0], [-9.59, 6.393, 0.0], [0.0, 0.0, 29.112]], "elements": ["Si", "Si", "Si", "Si", "Si", "Si", "Si", "Si", "Mo", "Mo", "Mo", "Mo", "Mo", "Mo", "Mo", "Mo", "Si", "Si", "Si", "Si", "Si", "Si", "Si", "Si", "Si", "Si", "Si", "Si", "Si", "Si", "Si", "Si", "Mo", "Mo", "Mo", "Mo", "Mo", "Mo", "Mo", "Mo", "Si", "Si", "Si", "Si", "Si", "Si", "Si", "Si", "Si", "Si", "Si", "Si", "Si", "Si", "Si", "Si", "Mo", "Mo", "Mo", "Mo", "Mo", "Mo", "Mo", "Mo", "Si", "Si", "Si", "Si", "Si", "Si", "Si", "Si", "Al", "Al", "Al", "Al", "Al", "Al", "Al", "Co", "Co", "Co", "Co", "Co", "Co", "Co", "Al", "Al", "Al", "Al", "Al", "Al", "Al", "Co", "Co", "Co", "Co", "Co", "Co", "Co", "Al", "Al", "Al", "Al", "Al", "Al", "Al", "Co", "Co", "Co", "Co", "Co", "Co", "Co", "Al", "Al", "Al", "Al", "Al", "Al", "Al", "Co", "Co", "Co", "Co", "Co", "Co", "Co"], "positions_angstrom": [[-4.795, 7.992, 5.5], [-4.795, 11.189, 5.5], [-1.598, 4.795, 5.5], [-1.598, 7.992, 5.5], [-4.795, 4.795, 5.5], [-7.992, 7.992, 5.5], [1.598, 4.795, 5.5], [-1.598, 1.599, 5.5], [-6.393, 6.394, 6.724], [-6.393, 9.59, 6.724], [-3.197, 3.197, 6.724], [-3.197, 6.394, 6.724], [-3.197, 9.59, 6.724], [0.0, 0.0, 6.724], [0.0, 3.197, 6.724], [0.0, 6.394, 6.724], [-4.795, 7.992, 8.0], [-4.795, 11.189, 8.0], [-1.598, 4.795, 8.0], [-1.598, 7.992, 8.0], [-4.795, 4.795, 8.0], [-7.992, 7.992, 8.0], [1.599, 4.795, 8.0], [-1.598, 1.599, 8.0], [-6.393, 6.394, 9.302], [-6.393, 9.59, 9.302], [-3.196, 3.197, 9.302], [-3.196, 6.394, 9.302], [-3.196, 9.59, 9.302], [0.0, 0.0, 9.302], [0.0, 3.197, 9.302], [0.0, 6.394, 9.302], [-4.795, 7.992, 10.603], [-4.795, 11.189, 10.603], [-1.598, 4.795, 10.603], [-1.598, 7.992, 10.603], [-4.795, 4.795, 10.603], [-7.992, 7.992, 10.603], [1.598, 4.795, 10.603], [-1.598, 1.598, 10.603], [-6.393, 6.389, 11.892], [-6.397, 9.582, 11.89], [-3.198, 3.202, 11.899], [-3.197, 6.394, 11.905], [-3.194, 9.585, 11.9], [-9.59, 6.393, 11.882], [0.004, 3.205, 11.889], [0.0, 6.398, 11.892], [-4.799, 7.984, 13.217], [-4.8, 11.168, 13.18], [-1.594, 4.805, 13.213], [-1.599, 7.995, 13.229], [-4.793, 4.793, 13.229], [-7.997, 7.984, 13.179], [1.602, 4.801, 13.182], [-1.593, 1.617, 13.178], [-6.413, 6.373, 14.51], [-6.408, 9.557, 14.5], [-3.18, 3.212, 14.529], [-3.197, 6.395, 14.533], [-3.208, 9.578, 14.528], [-9.593, 6.39, 14.453], [0.013, 3.228, 14.494], [0.02, 6.415, 14.508], [-4.901, 7.94, 15.728], [-4.861, 11.201, 15.626], [-1.49, 4.847, 15.718], [-1.544, 8.027, 15.732], [-4.839, 4.765, 15.733], [-8.039, 8.003, 15.662], [1.632, 4.778, 15.678], [-1.531, 1.582, 15.624], [-5.254, 18.861, 17.701], [-8.903, 15.158, 17.691], [-9.39, 17.814, 17.687], [-10.219, 23.251, 17.69], [-9.745, 20.587, 17.684], [-13.869, 19.546, 17.696], [-4.761, 15.987, 17.712], [-6.492, 14.214, 17.37], [-6.952, 16.94, 17.595], [-7.576, 19.503, 17.455], [-11.553, 18.897, 17.44], [-11.164, 15.994, 17.379], [-12.141, 21.471, 17.622], [-12.657, 24.176, 17.378], [-6.363, 12.806, 19.532], [-6.817, 15.531, 19.578], [-7.273, 18.286, 19.604], [-11.392, 17.377, 19.569], [-7.728, 21.02, 19.568], [-11.846, 20.11, 19.606], [-12.301, 22.874, 19.586], [-5.444, 20.142, 19.631], [-9.107, 16.463, 19.62], [-9.559, 19.199, 19.6], [-13.672, 18.262, 19.629], [-10.011, 21.938, 19.619], [-14.132, 21.004, 19.618], [-4.988, 17.392, 19.613], [-5.22, 18.743, 21.584], [-8.873, 15.09, 21.584], [-9.33, 17.83, 21.584], [-10.243, 23.31, 21.584], [-9.787, 20.57, 21.584], [-13.897, 19.657, 21.584], [-4.763, 16.003, 21.584], [-6.59, 14.177, 21.584], [-7.047, 16.917, 21.584], [-7.503, 19.657, 21.584], [-11.613, 18.743, 21.584], [-11.157, 16.003, 21.584], [-12.07, 21.483, 21.584], [-12.527, 24.223, 21.584], [-6.362, 12.807, 23.576], [-6.818, 15.547, 23.576], [-7.275, 18.287, 23.576], [-11.385, 17.373, 23.576], [-7.732, 21.027, 23.576], [-11.842, 20.113, 23.576], [-12.298, 22.853, 23.576], [-5.448, 20.113, 23.576], [-9.102, 16.46, 23.576], [-9.558, 19.2, 23.576], [-13.668, 18.287, 23.576], [-10.015, 21.94, 23.576], [-14.125, 21.027, 23.576], [-4.992, 17.373, 23.576]]}, "run_times": ["search of a film's placings with PET-MAD (128 atoms): 134 s on 16 vCPUs (AMD EPYC).", "r²SCAN+rVV10 relaxation of a slab, 5 runs (56 to 128 atoms): 33 to 584 s each on 16 vCPUs (AMD EPYC, Intel Xeon)."]}